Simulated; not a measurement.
{"formula": "CaZrO3", "space_group": "I4/mcm", "property": "relaxed structure and formation energy", "method": {"name": "r²SCAN", "program": "dft", "known_error": "On oxides and halides in our tests, it missed measured formation enthalpies by 0.07 eV per atom and volumes by 1% on average. Its competing phases and elements may have used any of our builds. Put on one zero, their energies agreed within 0.13 meV per atom in nine of ten, but about one magnetic run in fifty ended in another state."}, "notes": ["A learned potential took the relaxation's first steps, and DFT finished it. No distortion of lower symmetry was looked for, except any that an order of spins or orbitals brings, so the crystal may be unstable against one.", "The hull is built from a list of measured and predicted phases of these elements, in the same method. Most of those were relaxed by a learned potential and then loosely by DFT, which in a few left the potential's cell as it was.", "In our tests the cohesive energies of 22 transition metals missed by 0.4 eV per atom on average, and a compound carries its elements' errors in proportion.", "A label such as O1 counts that element's sites, in the structure's order.", "The formation energy is relative to fcc Ca, ω-Zr (lower in r²SCAN than its usual form) and O₂ molecules.", "The gap in r²SCAN is typically 20 to 30% too narrow, by our tests."], "values": {"formation_energy_eV_per_atom": -3.522, "energy_above_hull_meV_per_atom": 73, "cohesive_energy_eV_per_atom": 6.78, "band_gap_eV": 4.31, "gap_is_direct": true, "least_direct_gap_eV": 4.31, "density_g_per_cm3": 4.52, "volume_Å3_per_atom": 13.18, "magnetic_order": "none", "dimensions_of_bonding": 3, "is_polar": false, "nearest_neighbours_Å": {"Zr–O": 2.06, "Ca–O": 2.48}, "neighbours": {"Ca": "8 O (4 at 2.48 and 4 at 2.83 Å) [4 more O at 3.33 Å]", "Zr": "6 O (2 at 2.06 and 4 at 2.09 Å) [ZrO₆ octahedron]", "O1": "2 Zr at 2.06 Å (180° apart) and 4 Ca at 2.83 Å", "O2": "2 Zr at 2.09 Å (146° apart) and 2 Ca at 2.48 Å"}, "shortest_distances_of_other_pairs_Å": {"Ca–Zr": 3.5, "Ca–Ca": 4.0, "Zr–Zr": 4.0}, "lowest_mixture_of_other_formulas": [{"formula": "Ca2ZrO4", "space_group": "Pbam", "share_of_atoms": 0.583, "formation_energy_eV_per_atom": -3.494, "structure_is_by_analogy": true}, {"formula": "Ca2Zr7O16", "space_group": "R-3", "share_of_atoms": 0.417, "formation_energy_eV_per_atom": -3.687, "structure_is_by_analogy": true}], "energy_above_that_mixture_meV_per_atom": 52}, "measured": ["Measured on CaZrO3 (perovskite type, Pnma): density 4.621 g/cm³ (X-ray cell volume).", "Measured on CaZrO3 (Pnma): formation enthalpy -1776 kJ/mol (powder, 298.15 K, hydrofluoric acid solution calorimetry).", "Measured on CaZrO3 (Pnma): formation enthalpy -1767 kJ/mol (298 K, Kubaschewski's thermochemical tables).", "Measured on CaZrO3 (Pm-3m): volume 12.99 Å³/atom (diffraction)."], "structure": {"cell": {"a": 5.657, "c": 8.238}, "sites": [["Ca", "4b", 0, 0.5, 0.25], ["Zr", "4c", 0, 0, 0], ["O", "4a", 0, 0, 0.25], ["O", "8h", 0.1736, 0.6736, 0]], "relaxed_in": "r²SCAN", "before_relaxation": {"source": "a guess, made by putting other elements into a known structure and scaling its cell", "space_group": "I4/mcm", "cell": {"a": 5.654, "c": 8.202}, "sites": [["Ca", "4b", 0, 0.5, 0.25], ["Zr", "4c", 0, 0, 0], ["O", "4a", 0, 0, 0.25], ["O", "8h", 0.1913, 0.6913, 0]]}}, "notes_on_the_results": {"notes": ["Through its 8 O, Ca shares edges with 6 Ca and 8 Zr, and corners with 4 Ca. Through its 6 O, Zr shares edges with 8 Ca, and corners with 6 Zr (Zr–O–Zr 146 to 180°).", "The crystal lies 73 meV per atom above another structure of this formula, a measured one (COD 1532747) in space group Pnma. That structure has a formation energy of −3.595 eV per atom and 12.9 Å³ per atom, and is listed with 20 atoms in its primitive cell. On its own mesh of k-points, that structure's gap is 4.6 eV in r²SCAN.", "No moments survive from a start with parallel spins.", "The band gap is direct, at Γ. The valence bands are as high at the zone-boundary point k = (0, 0, 1), to within 0.01 eV. Here k is in the reciprocal axes of the conventional cell."]}, "run_times": {"relaxation_and_ground_state": ["The learned potential PET-MAD, first guess at the structure, which DFT may not use (10 atoms): 13 s on 4 vCPUs (AMD EPYC).", "r²SCAN single point, 2 runs (10 atoms): 7 s (75 k-points, spin-polarised) and 8 s (7×7×7 k-mesh) on 4 vCPUs (AMD EPYC).", "r²SCAN relaxation (10 atoms, 75 k-points, 4 steps): 8 s on 4 vCPUs (AMD EPYC).", "r²SCAN single point with band energies, 2 runs (10 atoms, 75 k-points): 7 s (bands at 20 k-points) and 9 s (bands at 62 k-points) on 4 vCPUs (AMD EPYC).", "Together these used 3.5 vCPU-minutes."]}}